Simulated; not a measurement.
{"formula": "CaSnO3", "space_group": "Pnma", "property": "point defect", "of": {"defect": "Sb on Sn's site"}, "method": {"name": "HSE06 supercell at one k-point, with the atoms held where r²SCAN left them after a search in PBEsol, and corrected for its size", "program": "VASP 6.6.1, with our DFT code for the band gap and the permittivities, and pydefect 0.10.1 for the correction", "known_error": "Twenty donors' levels were 0.13 eV from measured ones on average, but the eight deeper than 0.1 eV were 0.3 off and the worst 1.2."}, "notes": ["Charges from +1 to −1 were calculated, in a supercell of 80 atoms whose images lie 11.0 Å apart. There, at one mean-value k-point, away from Γ, VASP relaxed eight defect structures with PBEsol, and then, with r²SCAN, the best at each charge that the defect held. A relaxation stops, often at its first step in the second functional, once it is predicted to gain under 4 meV more in the first or 8 meV in the second, and that gain is counted. One that runs out of steps may have up to 50 meV left. The size correction (after Kumagai and Oba) uses a static permittivity of 14 to 21 by axis.", "Only the nearest neighbours are listed, so longer bonds may be left out.", "The remaining notes are on the crystal's structure and ground state.", "The gap in r²SCAN is typically 20 to 30% too narrow, by our tests."], "caution": "Some of these results are doubtful; see the notes after them.", "values": {"host_band_gap_eV": 4.19, "stable_charges": [1, 0], "further_charges_may_be_stable": true, "transition_levels": [{"charges": "+1/0", "above_valence_band_eV": 4.16, "below_conduction_band_eV": 0.02, "kind": "shallow donor"}]}, "structure": {"cell": {"a": 5.684, "b": 7.894, "c": 5.513}, "sites": [["Ca", "4c", 0.0533, 0.25, 0.4859], ["Sn", "4a", 0, 0, 0], ["O", "4c", 0.4614, 0.25, 0.6036], ["O", "8d", 0.2013, 0.5543, 0.6979]], "relaxed_in": "r²SCAN", "starting_structure": "a measured one from the Crystallography Open Database"}, "ground_state": {"method": "r²SCAN", "program": "our DFT code", "energy_above_hull_meV_per_atom": 0, "magnetic_order": "none"}, "notes_on_the_results": {"notes": ["VASP then ran HSE06 on two of the defect's structures and on the perfect cell, with the atoms held. Those are the states that were stable in r²SCAN or might become so, and the hybrid hasn't tested any other charge. The valence-band top is the perfect cell's highest level, moved by r²SCAN's step from its k-point to the true top, and the gap of 4.2 eV is HSE06's by our DFT code. These values leave out spin–orbit coupling, which hardly changes the ground state's gap.", "As the Fermi level rises through the gap, the defect's charge goes from +1 to 0. (+1/0) is shallow: no deeper state of its electron was found, and a hydrogen-like model with a calculated band mass of 0.41 free-electron masses binds it by roughly 0.022 eV. No negative state was found to be stable in the gap (but no starting structure put a second electron into the first one's distortion).", "Counting from the valence-band top, the study from r²SCAN's energies, in the same gap, has (+1/0) at 3.92 eV. That study's energy at a charge of 0 isn't plain r²SCAN's, whose self-interaction tends to spread a carrier. The trapped electron's energy is taken from its orbital, as calculated in the same structure without that carrier. Not all of that study's levels are settled.", "At a charge of +1, it has 6 O at 2.00 Å, where Sn had 6 O at 2.06 Å.", "A shallow level's depth isn't the hybrid's own, since the model takes its mass and permittivity from the study in r²SCAN. HSE06 often makes so wide a gap too narrow, by a few tenths of an eV or, in the widest, by over 2 eV, so levels may lie further from one edge or both than is given, and one just inside the true gap may be missed."]}, "run_times": {"this_property": ["Our DFT code, r²SCAN single point (20 atoms, 36 k-points): 11 s on 4 vCPUs (AMD EPYC).", "Our DFT code, HSE06 single point with band energies (20 atoms, 24 k-points, bands at 3 k-points): 56 s on 16 vCPUs (AMD EPYC).", "Our DFT code, r²SCAN single point with band energies (20 atoms, 90 k-points, bands at 4 k-points): 15 s on 4 vCPUs (AMD EPYC).", "Our DFT code, r²SCAN DFPT Γ-point phonons, permittivity and Born charges with their ground state (20 atoms, 36 k-points, further k-points of its own for the field's response): 36 s on 16 vCPUs (AMD EPYC).", "pydefect, finite-size charge corrections, 13 runs: 2 to 3 s each on 4 vCPUs (AMD EPYC), summing to 28 s.", "Its runs, timed or not, include those on the perfect crystal, and the semilocal search for the defect's structures."]}}